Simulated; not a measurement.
{"formula": "Cu2Au5Al2", "space_group": "P1", "property": "electric field gradients and quadrupole couplings", "method": {"name": "r²SCAN", "program": "dft", "known_error": "These runs use's own PAW data, which differ from the ground state's."}, "notes": ["The gradients are for atoms at rest. Vzz is the tensor's principal value of largest size. A coupling is the size of eQVzz/h, for the isotope's tabulated quadrupole moment Q (Stone, IAEA, INDC(NDS)-0833, 2021). A site's number counts its element's sites in the structure's order.", "Spin–orbit coupling is left out, which can move the gradients at and beside Au. In our tests it moved some heavy elements' by next to nothing, and Bi's in Bi₂Se₃ by over half."], "caution": "Some of these results are doubtful; see the notes after them.", "structure": {"cell": {"a": 5.734, "b": 7.297, "c": 7.507, "alpha": 113.66, "beta": 90.85, "gamma": 101.24}, "sites": [["Cu", "1a", 0, 0, 0], ["Cu", "1a", 0.095, 0.3501, 0.3266], ["Cu", "1a", 0.2291, 0.9324, 0.66], ["Cu", "1a", 0.5679, 0.2545, 0.6725], ["Au", "1a", 0.2388, 0.0268, 0.3438], ["Au", "1a", 0.3053, 0.3153, 0.966], ["Au", "1a", 0.3821, 0.5672, 0.6677], ["Au", "1a", 0.3956, 0.6769, 0.3275], ["Au", "1a", 0.4605, 0.9702, 0.9862], ["Au", "1a", 0.7159, 0.6774, 0.015], ["Au", "1a", 0.7438, 0.9393, 0.6688], ["Au", "1a", 0.749, 0.0613, 0.3407], ["Au", "1a", 0.8193, 0.3269, 0.0287], ["Au", "1a", 0.8865, 0.5744, 0.6377], ["Al", "1a", 0.0494, 0.2515, 0.6544], ["Al", "1a", 0.1661, 0.6576, -0.003], ["Al", "1a", 0.5496, 0.3477, 0.3196], ["Al", "1a", 0.9187, 0.6975, 0.3478]], "relaxed_in": "r²SCAN", "starting_structure": "a calculated one from the Alexandria database"}, "values": {"sites": {"Cu1": {"Vzz_1e21_V_per_m2": -1.05, "asymmetry": 0.93, "isotope": "63Cu", "quadrupole_coupling_size_MHz": 5.59, "highest_NQR_line_MHz": 3.18}, "Cu2": {"Vzz_1e21_V_per_m2": 1.68, "asymmetry": 1.0, "isotope": "63Cu", "quadrupole_coupling_size_MHz": 8.93, "highest_NQR_line_MHz": 5.15}, "Cu3": {"Vzz_1e21_V_per_m2": -1.39, "asymmetry": 0.55, "isotope": "63Cu", "quadrupole_coupling_size_MHz": 7.37, "highest_NQR_line_MHz": 3.87}, "Cu4": {"Vzz_1e21_V_per_m2": -1.43, "asymmetry": 0.89, "isotope": "63Cu", "quadrupole_coupling_size_MHz": 7.58, "highest_NQR_line_MHz": 4.26}, "Au1": {"Vzz_1e21_V_per_m2": -11.1, "asymmetry": 0.88, "Vzz_axis": "at 76° to its shortest bond (to Al)", "isotope": "197Au", "quadrupole_coupling_size_MHz": 147, "highest_NQR_line_MHz": 82.5}, "Au2": {"Vzz_1e21_V_per_m2": -7.01, "asymmetry": 0.59, "Vzz_axis": "at 81° to its shortest bond (to Al)", "isotope": "197Au", "quadrupole_coupling_size_MHz": 92.7, "highest_NQR_line_MHz": 49.0}, "Au3": {"Vzz_1e21_V_per_m2": 8.05, "asymmetry": 0.96, "Vzz_axis": "at 28° to its shortest bond (to Al)", "isotope": "197Au", "quadrupole_coupling_size_MHz": 106, "highest_NQR_line_MHz": 60.8}, "Au4": {"Vzz_1e21_V_per_m2": -10.1, "asymmetry": 0.31, "Vzz_axis": "at 50° to its shortest bond (to Cu)", "isotope": "197Au", "quadrupole_coupling_size_MHz": 134, "highest_NQR_line_MHz": 67.9}, "Au5": {"Vzz_1e21_V_per_m2": -2.29, "asymmetry": 0.62, "Vzz_axis": "at 73° to its shortest bond (to Al)", "isotope": "197Au", "quadrupole_coupling_size_MHz": 30.2, "highest_NQR_line_MHz": 16.1}, "Au6": {"Vzz_1e21_V_per_m2": -7.84, "asymmetry": 0.8, "Vzz_axis": "at 63° to its shortest bond (to Al)", "isotope": "197Au", "quadrupole_coupling_size_MHz": 104, "highest_NQR_line_MHz": 57.1}, "Au7": {"Vzz_1e21_V_per_m2": 6.12, "asymmetry": 0.98, "isotope": "197Au", "quadrupole_coupling_size_MHz": 81.0, "highest_NQR_line_MHz": 46.5}, "Au8": {"Vzz_1e21_V_per_m2": 9.83, "asymmetry": 0.62, "Vzz_axis": "at 87° to its shortest bond (to Al)", "isotope": "197Au", "quadrupole_coupling_size_MHz": 130, "highest_NQR_line_MHz": 69.1}, "Au9": {"Vzz_1e21_V_per_m2": 8.16, "asymmetry": 0.89, "Vzz_axis": "at 59° to its shortest bond (to Cu)", "isotope": "197Au", "quadrupole_coupling_size_MHz": 108, "highest_NQR_line_MHz": 60.8}, "Au10": {"Vzz_1e21_V_per_m2": -8.2, "asymmetry": 0.82, "Vzz_axis": "at 76° to its shortest bond (to Al)", "isotope": "197Au", "quadrupole_coupling_size_MHz": 109, "highest_NQR_line_MHz": 60.0}, "Al1": {"Vzz_1e21_V_per_m2": -1.36, "asymmetry": 0.66, "isotope": "27Al", "quadrupole_coupling_size_MHz": 4.83, "highest_NQR_line_MHz": 1.35}, "Al2": {"Vzz_1e21_V_per_m2": 0.81, "asymmetry": 0.42, "isotope": "27Al", "quadrupole_coupling_size_MHz": 2.89, "highest_NQR_line_MHz": 0.839}, "Al3": {"Vzz_1e21_V_per_m2": -1.0, "asymmetry": 0.82, "isotope": "27Al", "quadrupole_coupling_size_MHz": 3.55, "highest_NQR_line_MHz": 0.967}, "Al4": {"Vzz_1e21_V_per_m2": 1.13, "asymmetry": 0.98, "isotope": "27Al", "quadrupole_coupling_size_MHz": 4.0, "highest_NQR_line_MHz": 1.06}}}, "ground_state": {"method": "r²SCAN", "program": "dft", "energy_above_hull_meV_per_atom": 39, "magnetic_order": "none"}, "notes_on_the_results": {"notes": ["At Au5, a coarser mesh of k-points changes the gradient by 24%.", "At Au9, a coarser mesh of k-points changes the gradient by 5%.", "By Löwdin's projections in the DFT code, Au1's d orbitals hold 9.66 electrons, and dxy + dx²−y² − (dxz + dyz)/2 − dz² is −0.03, with z along the axis of Vzz; Au4's d orbitals hold 9.67 electrons, and dxy + dx²−y² − (dxz + dyz)/2 − dz² is +0.01, with z along the axis of Vzz; Au8's d orbitals hold 9.70 electrons, and dxy + dx²−y² − (dxz + dyz)/2 − dz² is +0.01, with z along the axis of Vzz. These counts move charge from anions to cations, so they compare only between sites with like neighbours, and to about 0.03 electron. A positive imbalance makes Vzz more positive, but uneven p orbitals, which aren't counted, often outweigh it.", "The gradient at Au1, Au2, Au3, Au4, Au5, Au6, Au7, Au8, Au9 and Au10 is less sure than the known error says. Those of linear gold(I) were 11 to 38% too small, and those of square-planar gold(III) up to 1.9 mm/s off, most of all where the measured one is near zero.", "At Cu1, Cu2, Cu3, Cu4, Al1, Al2, Al3 and Al4, a coarser mesh of k-points may change the gradient by up to a quarter, or by 0.04 × 10²¹ V/m² where it is small.", "Where the asymmetry is near 1, Vzz's sign and axis say little."]}, "run_times": {"this_property": ["r²SCAN single point with electric field gradients (18 atoms, 693 k-points): 4.1 min on 16 vCPUs (Intel Xeon).", "r²SCAN single point with electric field gradients on a coarser k-mesh as a check (18 atoms, 336 k-points): 3.4 min on 16 vCPUs (Intel Xeon).", "r²SCAN single point (18 atoms, 324 k-points): 95 s on 16 vCPUs (Intel Xeon).", "Together these used 2.4 vCPU-hours."]}}